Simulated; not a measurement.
{"material": "Ti₃Sb on ZnO(10-10)", "family": "contacts to zinc oxide and gallium oxide", "design": {"semiconductor": "ZnO", "face": "(10-10)", "contact": "Ti3Sb"}, "name": "Ti₃Sb on ZnO(10-10)", "semiconductor": "ZnO", "semiconductor_face": "(10-10)", "contact": "Ti3Sb", "contact_structure": "relaxed from COD 1531827", "contact_space_group": "Pm-3n", "spin": "none, so any magnetic order is left out", "terminating_element": null, "segregated_element": null, "method": "Periodic cells of alternating semiconductor and contact, each with two interfaces and its own orientation of the contact, which takes the strain. The learned potential PET-MAD chose each cell's endings and arrangement. Our DFT code then relaxed all but the semiconductor's middle in r²SCAN (PAW, 480 eV). A barrier joins r²SCAN's Fermi level to the bulk's HSE06 band edges through the electrostatic potential in that middle, with spin–orbit coupling in the valence edge. It and the interface energy are means of the cell's two interfaces. The interface energy is against the bulk semiconductor and the strained contact, whose strain energy is the learned potential's, at the chemical potentials given, which are in the middle of any range that is left free, and against the pure element for any added atoms. That with no reservoir has each cell at the potentials that favour it least, of those that the two crystals allow. A relaxation has settled once its forces are under 0.12 eV/Å and the next step promises under 0.03 eV, or once they are under 0.35 eV/Å and two steps have gained under 0.03 eV.", "check_against_measurements": {"summary": "This method failed its comparison with measurements on such contacts. Against published electron barriers of 28 contacts on ZnO and β-Ga₂O₃, it was 0.57 eV off (root mean square), and 0.28 eV too low on average. The difference between two contacts was 0.75 eV off, which is worse than the 0.25 eV of predicting none, as it makes barriers vary with the metal far more than measured ones do. Compounds and interface energies are unchecked. That comparison came before the search was made to favour stoichiometric faces, and a rerun of most of its cases was still worse than predicting none. The calculated gaps of ZnO and β-Ga₂O₃ are only 2.50 and 4.19 eV, against a measured 3.35 (as quoted in Allen's thesis, University of Canterbury, 2008) and 4.88 (as quoted by Mock et al., Physical Review B 96, 245205, 2017), so hole barriers are probably too low. So these values are this method's, and aren't known to be a real contact's.", "properties": {}}, "notes": ["every interface is clean and at 0 K; the search lets the outer 3 to 4 Å of each crystal mix, which for a reactive metal can take up most or all of the contact, as that may be only 11 Å thick", "the search is short and can miss the lowest arrangement, and the barriers have no image lowering or band bending", "the k-mesh is shifted to leave out the zone's centre, so states at a band's very edge aren't sampled; a negative barrier means that the Fermi level lies in the band, and its size is rough", "VASP supplied the band edges' small steps from the k-mesh to the true extrema, and the spin–orbit shift", "in choosing the cells, any more or less O than a stoichiometric face has was priced at whichever end of the semiconductor's range of chemical potentials favours it least"], "caution": "Some of these results are doubtful; see the notes after them.", "electron_barrier_eV": -0.43, "hole_barrier_eV": 2.93, "hse06_band_gap_eV": 2.5, "interface_energy_J_per_m2": -3.15, "interface_energy_with_no_reservoir_J_per_m2": -1.16, "values_are": "means over the cells", "cells_without_a_result": 0, "barrier_standard_error_eV": 0.27, "barrier_standard_error_is": "from the 0.27 eV by which such a contact's cells usually scatter", "chemical_potentials_against_the_elements_eV": {"Zn": -1.64, "O": -1.64, "Ti": -0.29, "Sb": -0.87}, "cells": [{"contact_face": "(100)", "contact_strains_percent": [0.5, -6.6], "area_angstrom2": 50.8, "formula": "O53Sb11Ti37Zn46", "electron_barrier_eV": -0.43, "hole_barrier_eV": 2.93, "interface_energy_J_per_m2": -3.15, "rough_electron_barriers_at_the_semiconductors_upper_and_lower_faces_from_the_field_in_its_middle_eV": [-0.48, -0.37], "k_mesh": [6, 4, 1], "largest_force_eV_per_angstrom": 0.078, "relaxation_settled": true, "thickest_mixed_layer_angstrom": 2.1, "contact_atoms": 48, "contact_atoms_over_3.6_angstrom_from_the_semiconductors": 26, "structure_from_the_learned_potential": {"lattice_angstrom": [[0.0, 5.226, 0.0], [-9.716, 0.0, 0.0], [3.167, -0.766, 39.449]], "species": ["Ti", "Ti", "Zn", "Sb", "Ti", "Ti", "Ti", "Ti", "O", "O", "O", "O", "Ti", "Ti", "Zn", "Zn", "O", "Zn", "O", "O", "O", "O", "O", "Zn", "Zn", "Zn", "Zn", "O", "Zn", "O", "O", "Zn", "Zn", "O", "Zn", "O", "Zn", "O", "Zn", "O", "Zn", "O", "Zn", "O", "Zn", "O", "Zn", "O", "Zn", "O", "Zn", "O", "Zn", "O", "Zn", "O", "Zn", "O", "Zn", "O", "Zn", "O", "Zn", "O", "Zn", "O", "Zn", "O", "Zn", "O", "Zn", "O", "Zn", "O", "Zn", "O", "Zn", "O", "Zn", "O", "Zn", "Zn", "Zn", "O", "O", "O", "Zn", "Zn", "Zn", "O", "O", "O", "Zn", "O", "Zn", "O", "Zn", "O", "Zn", "Zn", "Zn", "O", "O", "O", "Ti", "O", "Ti", "O", "O", "O", "Ti", "Ti", "Sb", "Ti", "Sb", "Ti", "Ti", "Ti", "Ti", "Sb", "Sb", "Ti", "Ti", "Ti", "Ti", "Sb", "Sb", "Ti", "Ti", "Ti", "Ti", "Ti", "Ti", "Ti", "Ti", "Sb", "Sb", "Ti", "Ti", "Ti", "Ti", "Sb", "Sb", "Ti", "Ti", "Ti", "Ti"], "cartesian_positions_angstrom": [[-0.767, 0.445, -13.532], [-5.746, 0.38, -13.421], [-8.128, 0.269, -12.486], [-3.234, 0.114, -12.604], [-9.314, 2.939, -12.218], [-6.95, 2.958, -12.172], [-2.024, 2.812, -12.175], [-4.493, 2.912, -12.095], [-5.757, 1.401, -11.701], [-0.662, 1.307, -11.687], [-0.935, 3.674, -10.648], [-8.006, 2.838, -10.566], [-4.959, 0.234, -10.342], [-1.526, 0.193, -10.331], [-3.558, 2.942, -9.568], [-6.219, 2.868, -9.418], [-3.235, 0.139, -9.397], [-9.476, 2.67, -9.274], [-6.157, 0.798, -9.157], [-0.388, 0.825, -9.093], [-3.244, 3.142, -7.619], [-6.485, 3.269, -7.522], [-9.688, 3.28, -7.472], [-6.477, 0.013, -7.385], [-3.245, 5.138, -7.385], [-0.019, 0.012, -7.337], [-1.636, 2.582, -6.588], [-8.094, 0.655, -6.528], [-4.85, 2.583, -6.57], [-4.831, 0.608, -6.505], [-1.672, 0.607, -6.489], [-8.065, 2.631, -6.518], [-4.856, -0.014, -4.624], [-4.857, 3.232, -4.718], [-1.624, -0.021, -4.614], [-1.621, 3.226, -4.724], [-8.096, 0.008, -4.631], [-8.095, 3.258, -4.679], [-6.478, 2.62, -3.74], [-6.478, 0.64, -3.74], [-3.239, 2.62, -3.74], [-3.239, 0.64, -3.74], [0.0, 2.62, -3.74], [0.0, 0.64, -3.74], [-3.239, 0.008, -1.87], [-3.239, 3.253, -1.87], [0.0, 0.008, -1.87], [0.0, 3.253, -1.87], [-6.478, 0.008, -1.87], [-6.478, 3.253, -1.87], [-4.858, 2.62, -0.935], [-4.858, 0.64, -0.935], [-1.619, 2.62, -0.935], [-1.619, 0.64, -0.935], [-8.097, 2.62, -0.935], [-8.097, 0.64, -0.935], [-1.619, 0.008, 0.935], [-1.619, 3.253, 0.935], [-8.097, 0.008, 0.935], [-8.097, 3.253, 0.935], [-4.858, 0.008, 0.935], [-4.858, 3.253, 0.935], [-3.239, 2.62, 1.87], [-3.239, 0.64, 1.87], [0.0, 2.62, 1.87], [0.0, 0.64, 1.87], [-6.478, 2.62, 1.87], [-6.478, 0.64, 1.87], [0.0, 0.008, 3.74], [0.0, 3.253, 3.74], [-6.478, 0.008, 3.74], [-6.478, 3.253, 3.74], [-3.239, 0.008, 3.74], [-3.239, 3.253, 3.74], [-1.622, 2.614, 4.642], [-1.62, 0.634, 4.689], [-8.097, 2.614, 4.639], [-8.096, 0.636, 4.682], [-4.856, 2.616, 4.648], [-4.857, 0.636, 4.688], [-1.624, 5.214, 6.526], [-4.828, 5.212, 6.526], [-8.114, 5.214, 6.52], [-1.642, 3.232, 6.534], [-8.096, 3.234, 6.536], [-4.854, 3.233, 6.552], [-0.008, 2.585, 7.391], [-6.478, 2.597, 7.417], [-3.249, 2.583, 7.444], [-6.467, 0.62, 7.463], [-9.71, 0.603, 7.497], [-3.243, 0.6, 7.53], [-6.501, 5.188, 9.241], [-0.127, 3.22, 9.297], [-0.293, 5.198, 9.373], [-6.525, 3.187, 9.346], [-2.884, 5.22, 9.393], [-3.135, 3.222, 9.373], [-1.617, 2.083, 9.919], [-8.208, 2.554, 10.126], [-4.822, 3.118, 10.274], [-8.104, 0.575, 10.258], [-4.788, 0.088, 10.394], [-8.518, 3.304, 11.912], [-8.064, 5.017, 12.017], [-5.013, 2.462, 12.098], [-4.852, 0.634, 12.159], [-0.151, 0.111, 12.447], [-6.292, 4.89, 12.918], [-3.728, 4.965, 13.273], [0.02, 3.689, 13.721], [-4.956, 3.496, 13.838], [-2.383, 2.37, 13.967], [-0.083, 0.974, 14.072], [-7.378, 2.227, 14.283], [-2.636, 4.961, 14.968], [-7.323, 4.849, 14.991], [-3.684, 2.341, 16.534], [-8.614, 2.272, 16.728], [-0.085, 4.862, 16.527], [-4.968, 4.913, 16.564], [-1.35, 2.274, 16.607], [-6.121, 2.299, 16.732], [-2.534, 4.893, 17.888], [-7.371, 4.869, 17.942], [-2.53, 2.278, 19.24], [-7.386, 2.266, 19.298], [-0.097, 3.614, 19.181], [-4.958, 3.624, 19.212], [-0.104, 0.926, 19.211], [-4.957, 0.93, 19.274], [-2.55, 4.891, 20.528], [-7.368, 4.882, 20.566], [-3.726, 2.245, 21.927], [-8.589, 2.26, 21.928], [-0.111, 4.873, 21.848], [-4.949, 4.857, 21.94], [-1.347, 2.26, 21.923], [-6.17, 2.245, 21.94], [-2.513, 4.836, 23.283], [-7.402, 4.847, 23.254], [-2.521, 2.226, 24.62], [-7.391, 2.238, 24.608], [-0.102, 3.515, 24.357], [-4.956, 3.579, 24.651], [-0.096, 0.862, 24.533], [-4.956, 0.909, 24.653]]}, "structure_relaxed_in_r2scan": {"lattice_angstrom": [[0.0, 5.226, 0.0], [-9.716, 0.0, 0.0], [3.207, -0.774, 39.484]], "species": ["Ti", "Ti", "Zn", "Sb", "Ti", "Ti", "Ti", "Ti", "O", "O", "O", "O", "Ti", "Ti", "Zn", "Zn", "O", "Zn", "O", "O", "O", "O", "O", "Zn", "Zn", "Zn", "Zn", "O", "Zn", "O", "O", "Zn", "Zn", "O", "Zn", "O", "Zn", "O", "Zn", "O", "Zn", "O", "Zn", "O", "Zn", "O", "Zn", "O", "Zn", "O", "Zn", "O", "Zn", "O", "Zn", "O", "Zn", "O", "Zn", "O", "Zn", "O", "Zn", "O", "Zn", "O", "Zn", "O", "Zn", "O", "Zn", "O", "Zn", "O", "Zn", "O", "Zn", "O", "Zn", "O", "Zn", "Zn", "Zn", "O", "O", "O", "Zn", "Zn", "Zn", "O", "O", "O", "Zn", "O", "Zn", "O", "Zn", "O", "Zn", "Zn", "Zn", "O", "O", "O", "Ti", "O", "Ti", "O", "O", "O", "Ti", "Ti", "Sb", "Ti", "Sb", "Ti", "Ti", "Ti", "Ti", "Sb", "Sb", "Ti", "Ti", "Ti", "Ti", "Sb", "Sb", "Ti", "Ti", "Ti", "Ti", "Ti", "Ti", "Ti", "Ti", "Sb", "Sb", "Ti", "Ti", "Ti", "Ti", "Sb", "Sb", "Ti", "Ti", "Ti", "Ti"], "cartesian_positions_angstrom": [[-0.778, 0.459, -13.541], [-5.781, 0.398, -13.424], [-8.165, 0.312, -12.443], [-3.25, 0.089, -12.638], [-9.378, 2.99, -12.233], [-6.998, 2.916, -12.216], [-2.073, 2.778, -12.154], [-4.553, 2.948, -12.005], [-5.808, 1.398, -11.709], [-0.668, 1.316, -11.695], [-0.974, 3.65, -10.612], [-8.024, 2.845, -10.58], [-4.92, 0.343, -10.332], [-1.533, 0.196, -10.349], [-3.582, 2.945, -9.541], [-6.21, 2.91, -9.486], [-3.191, 0.184, -9.353], [-9.473, 2.656, -9.294], [-6.196, 0.762, -9.167], [-0.355, 0.805, -9.124], [-3.227, 3.158, -7.603], [-6.469, 3.268, -7.555], [-9.678, 3.273, -7.488], [-6.468, 0.013, -7.397], [-3.225, 5.156, -7.382], [-0.004, 0.007, -7.368], [-1.62, 2.584, -6.59], [-8.089, 0.655, -6.528], [-4.848, 2.591, -6.582], [-4.822, 0.615, -6.506], [-1.643, 0.614, -6.488], [-8.047, 2.632, -6.542], [-4.855, -0.011, -4.635], [-4.858, 3.233, -4.717], [-1.623, -0.019, -4.622], [-1.62, 3.229, -4.719], [-8.097, 0.008, -4.642], [-8.092, 3.255, -4.688], [-6.478, 2.62, -3.74], [-6.478, 0.64, -3.74], [-3.239, 2.62, -3.74], [-3.239, 0.64, -3.74], [0.0, 2.62, -3.74], [0.0, 0.64, -3.74], [-3.239, 0.008, -1.87], [-3.239, 3.253, -1.87], [0.0, 0.008, -1.87], [0.0, 3.253, -1.87], [-6.478, 0.008, -1.87], [-6.478, 3.253, -1.87], [-4.858, 2.62, -0.935], [-4.858, 0.64, -0.935], [-1.619, 2.62, -0.935], [-1.619, 0.64, -0.935], [-8.097, 2.62, -0.935], [-8.097, 0.64, -0.935], [-1.619, 0.008, 0.935], [-1.619, 3.253, 0.935], [-8.097, 0.008, 0.935], [-8.097, 3.253, 0.935], [-4.858, 0.008, 0.935], [-4.858, 3.253, 0.935], [-3.239, 2.62, 1.87], [-3.239, 0.64, 1.87], [0.0, 2.62, 1.87], [0.0, 0.64, 1.87], [-6.478, 2.62, 1.87], [-6.478, 0.64, 1.87], [0.0, 0.008, 3.74], [0.0, 3.253, 3.74], [-6.478, 0.008, 3.74], [-6.478, 3.253, 3.74], [-3.239, 0.008, 3.74], [-3.239, 3.253, 3.74], [-1.622, 2.614, 4.646], [-1.62, 0.634, 4.695], [-8.095, 2.614, 4.644], [-8.097, 0.636, 4.687], [-4.857, 2.617, 4.653], [-4.855, 0.638, 4.69], [-1.619, 5.219, 6.541], [-4.818, 5.216, 6.533], [-8.107, 5.217, 6.531], [-1.638, 3.236, 6.537], [-8.089, 3.238, 6.541], [-4.847, 3.238, 6.556], [-0.002, 2.59, 7.395], [-6.47, 2.6, 7.431], [-3.246, 2.587, 7.456], [-6.457, 0.625, 7.466], [-9.703, 0.607, 7.511], [-3.239, 0.604, 7.543], [-6.476, 5.198, 9.25], [-0.114, 3.225, 9.3], [-0.248, 5.196, 9.399], [-6.507, 3.2, 9.346], [-2.885, 5.217, 9.418], [-3.119, 3.231, 9.381], [-1.603, 2.073, 9.88], [-8.185, 2.554, 10.144], [-4.805, 3.141, 10.305], [-8.081, 0.583, 10.246], [-4.769, 0.091, 10.411], [-8.538, 3.288, 11.911], [-8.086, 5.002, 12.019], [-5.054, 2.462, 12.088], [-4.861, 0.634, 12.19], [-0.158, 0.146, 12.402], [-6.315, 4.889, 12.919], [-3.704, 4.921, 13.239], [-0.037, 3.686, 13.741], [-4.969, 3.506, 13.848], [-2.395, 2.352, 13.936], [-0.059, 0.956, 14.071], [-7.414, 2.306, 14.324], [-2.633, 4.95, 14.929], [-7.275, 4.937, 14.933], [-3.651, 2.343, 16.499], [-8.644, 2.277, 16.746], [-0.088, 4.854, 16.518], [-4.964, 4.883, 16.581], [-1.414, 2.261, 16.589], [-6.087, 2.248, 16.749], [-2.52, 4.877, 17.876], [-7.388, 4.844, 17.943], [-2.532, 2.266, 19.258], [-7.379, 2.245, 19.304], [-0.091, 3.621, 19.152], [-4.96, 3.624, 19.179], [-0.102, 0.895, 19.201], [-4.95, 0.88, 19.323], [-2.571, 4.866, 20.537], [-7.344, 4.854, 20.567], [-3.733, 2.206, 21.92], [-8.57, 2.252, 21.935], [-0.11, 4.873, 21.835], [-4.949, 4.82, 21.998], [-1.39, 2.254, 21.954], [-6.152, 2.205, 21.929], [-2.503, 4.834, 23.32], [-7.425, 4.859, 23.278], [-2.518, 2.223, 24.642], [-7.394, 2.246, 24.608], [-0.109, 3.514, 24.327], [-4.959, 3.596, 24.789], [-0.085, 0.829, 24.57], [-4.956, 0.898, 24.748]]}}], "notes_on_the_results": {"notes": ["in cell 1 one or more of the contact's atoms have at least four O neighbours, as in their oxide, which the mixed layer's thickness can miss; the barrier is that of this reacted interface", "in cell 1 the two interfaces together hold much more O than the semiconductor's formula gives, as the search could add and remove atoms; a real contact with less O to draw on could have another barrier", "at electron barriers under 0.37 eV the Fermi level is inside r²SCAN's own conduction band, whose electrons may hold the barrier up", "in its cell the two crystals have mixed, so the interface isn't abrupt: the barrier there is that of the mixed layer found, and not of the contact's own crystal and face, and the interface energy includes the heat of that reaction, as far as this thin cell and short search let it go", "the search could add or remove atoms at the chemical potentials given, as if from a reservoir, and the interface energy includes what that gained; had the two crystals been their only source, with pure elements left over, the same cells would give −1.16 J/m², or less if those elements reacted in turn"]}, "run_times": ["structure search with the learned potential PET-MAD (147 atoms): 545 s on 16 vCPUs (Intel Xeon).", "r²SCAN relaxation in our DFT code (147 atoms): 287 s on 16 vCPUs (AMD EPYC).", "r²SCAN single point in our DFT code (147 atoms): 983 s on 16 vCPUs (AMD EPYC)."]}